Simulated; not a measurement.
{"formula": "Hf3CoGa3Ge2", "space_group": "P-62m", "property": "plasma frequency and Fermi velocity", "method": {"name": "r²SCAN", "program": "The DFT code and BoltzTraP2 26.3.1", "known_error": "In our tests on 28 metals, its plasma frequencies missed the measured ones by 13% in the median and were mostly too high, most of all in the magnets Fe and FeSn, at 1.7 and 2.6 times the measured."}, "notes": ["BoltzTraP2 interpolated the bands from 126 irreducible k-points. The sums over the Fermi surface are at 300 K, without spin–orbit coupling. The plasma frequency is Drude's, unscreened. All electrons are taken to have one mean free path λ, which isn't calculated. Correlations that make electrons heavier are left out.", "These are the figures of the magnetic order that is given, and can change much with that order.", "The remaining notes are on the crystal's structure and ground state.", "r²SCAN puts the magnetic metals Cr, Fe and Co too low in energy beside many of their compounds, so one that has been made can seem unstable, most of all where that element is among its competing phases.", "r²SCAN can give a metal moments that are too large, or that the real one lacks, and can choose the wrong order."], "values": {"plasma_frequency_eV": 3.14, "rms_fermi_velocity_1e5_m_per_s": 4.01, "resistivity_times_mean_free_path_1e-16_ohm_m2": 21.6, "lowest_plasma_frequency_eV": 2.97, "highest_plasma_frequency_eV": 3.22, "resistivity_times_mean_free_path_along_best_axis_1e-16_ohm_m2": 21.1, "resistivity_times_mean_free_path_along_worst_axis_1e-16_ohm_m2": 22.8, "spin_polarisation_of_current_percent": -24}, "structure": {"cell": {"a": 6.685, "c": 3.836}, "sites": [["Hf", "3f", 0.3871, 0, 0], ["Co", "1a", 0, 0, 0], ["Ga", "3g", 0.764, 0, 0.5], ["Ge", "2d", "1/3", "2/3", 0.5]], "relaxed_in": "r²SCAN", "starting_structure": "a calculated one from the Alexandria database"}, "ground_state": {"method": "r²SCAN", "program": "dft", "energy_above_hull_meV_per_atom": 91, "magnetic_order": "ferromagnetic"}, "notes_on_the_results": {"notes": ["The plasma frequency is 3.22 eV in the ab plane and 2.97 along c, with a root mean square of 3.14.", "The resistivity times λ is 21.1 × 10⁻¹⁶ Ω m² in the ab plane and 22.8 along c, with a harmonic mean of 21.6.", "The mean plasma frequency is 1.93 eV for the majority spin and 2.47 eV for the minority spin, which add in squares. In these sums the two spins have 0.19 and 0.20 states per eV and atom, with root-mean-square velocities of 3.57 and 4.38 × 10⁵ m/s. With one relaxation time, the current's spin polarisation is 24%, in favour of the minority spin."]}, "run_times": {"this_property": ["r²SCAN single point with band energies, 3 runs (9 atoms, 832 k-points, spin-polarised): from 28 s (bands at 56 k-points) to 86 s (bands at 320 k-points) on 16 vCPUs (Intel Xeon), summing to 2.5 min.", "BoltzTraP2, band interpolation and Boltzmann transport, 2 runs (9 atoms): 5 s (8 bands, 56 irreducible k-points) and 6 s (9 bands, 126 irreducible k-points) on 4 vCPUs (AMD EPYC).", "Together these used 40 vCPU-minutes."]}}